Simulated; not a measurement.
{"formula": "CaHfO3", "space_group": "Imma", "property": "electronic permittivity and Born charges", "method": {"name": "HSE06 perturbation theory, with the ions held, on the structure from r²SCAN", "program": "dft", "known_error": "In our tests of HSE06 on 19 crystals without moments, the electronic permittivity was typically 2% from the measured one, and at worst 35% too low."}, "notes": ["The indices and the reflectance, at normal incidence, hold well below the gap and above the vibrations, and the polarisability is by Clausius and Mossotti's relation. A single permittivity is a mean over directions, and the single index and the reflectance follow from the mean electronic permittivity. The principal indices are listed lowest first, and the birefringence is their spread.", "Tensors have x along a and y in the plane of a and b, and a Born tensor is that of the atom at its site's listed position, with a row for each direction of the field. An element's sites are numbered in the structure's order.", "The structure's stability wasn't tested in HSE06.", "The values leave out spin–orbit coupling.", "The remaining notes are on the crystal's structure and ground state.", "The gap in r²SCAN is typically 20 to 30% too narrow, by our tests."], "caution": "The crystal's structure or ground state is in some doubt; see the notes after the results.", "structure": {"cell": {"a": 5.72, "b": 7.972, "c": 5.645}, "sites": [["Ca", "4e", 0, 0.25, 0.4762], ["Hf", "4a", 0, 0, 0], ["O", "4e", 0, 0.25, 0.887], ["O", "8g", 0.25, 0.0629, 0.25]], "relaxed_in": "r²SCAN", "starting_structure": "a calculated one from the Alexandria database"}, "values": {"electronic_permittivity": 3.84, "refractive_index": 1.96, "principal_refractive_indices": [1.955, 1.96, 1.966], "birefringence": 0.011, "reflectance_below_the_gap": 0.105, "electronic_polarisability_Å3_per_formula_unit": 7.47, "electronic_permittivity_tensor": [[3.82, 0, 0], [0, 3.84, 0], [0, 0, 3.86]], "born_charges_e": [{"site": "Ca", "mean": 2.44, "tensor": [[2.45, 0, 0], [0, 2.3, 0], [0, 0, 2.55]]}, {"site": "Hf", "mean": 5.42, "tensor": [[5.31, 0, 0], [0, 5.52, -0.3], [0, 0.65, 5.43]]}, {"site": "O1", "mean": -2.62, "tensor": [[-1.66, 0, 0], [0, -4.1, 0], [0, 0, -2.09]]}, {"site": "O2", "mean": -2.62, "tensor": [[-3.05, 0, -1.22], [0, -1.86, 0], [-1.14, 0, -2.94]]}]}, "ground_state": {"method": "r²SCAN", "program": "dft", "energy_above_hull_meV_per_atom": 25, "magnetic_order": "none"}, "notes_on_the_results": {"notes": ["The remaining notes are on the crystal's structure and ground state.", "The crystal lies 25 meV per atom above another structure of this formula, one from the Materials Project in space group Pnma."]}, "run_times": {"this_property": ["HSE06 single point (10 atoms, 3×3×3 k-mesh): 6 s on 16 vCPUs (AMD EPYC).", "HSE06 DFPT permittivity and Born charges with their ground state (10 atoms, 3×3×3 k-mesh, further k-points of its own for the field's response): 36 s on 16 vCPUs (Intel Xeon).", "Together these used 11 vCPU-minutes."]}}